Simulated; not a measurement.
{"series": "The ions of ZrF2X2, in the gas", "what_changes": "the ligand X", "about": "These values are gathered from the members' own records, and the series may have further members that aren't given here. A pair of members is compared in the methods that have both. The methods disagree on it if two put it in opposite orders, each by more than any stated margin, and it's otherwise too close to tell if one is within that margin. Signs are counted likewise. A percentage is null where the mean size is within the margin. Agreement between methods doesn't show that they're right.", "quantities": [{"quantity": "the vertical ionisation energy, in eV", "methods_and_checks": ["Single points in PySCF, in a triple-zeta basis with diffuse functions (quadruple zeta for CCSD(T)), on ωB97X-D3(BJ) structures, with a shared spin–orbit shift and, unless the value is vertical, zero-point energy. A member may never have been made. The check that follows covers only the members that are marked as within it. On 24 measured vertical ionisation energies of transition metals' compounds (d⁰ and d¹⁰ halides and oxides, metallocenes and two carbonyls), ωB97M-V is off by a mean of 0.22 eV (2.3%), which passes the limit of 5% that was set beforehand, as do its trends."], "members": [{"member": "ZrH2F2 (X = H)", "ωB97M-V": 11.39, "PBE0-D3(BJ)": 11.13, "r²SCAN-D4": 10.95, "B2GP-PLYP-D3(BJ)": 11.27, "CCSD(T)": 11.35}, {"member": "ZrF2Cl2 (X = Cl)", "note": "It's within the check.", "ωB97M-V": 12.24, "PBE0-D3(BJ)": 11.88, "r²SCAN-D4": 11.69, "B2GP-PLYP-D3(BJ)": 12.13, "CCSD(T)": 12.3}, {"member": "ZrF2(NMe2)2 (X = NMe2, dimethylamido)", "ωB97M-V": 8.39, "PBE0-D3(BJ)": 8.22, "r²SCAN-D4": 7.98, "B2GP-PLYP-D3(BJ)": 8.39}, {"member": "ZrF2(OH)2 (X = OH, hydroxo)", "ωB97M-V": 12.2, "PBE0-D3(BJ)": 11.79, "r²SCAN-D4": 11.46, "B2GP-PLYP-D3(BJ)": 12.19, "CCSD(T)": 12.31}], "agreement": {"margin": 0.05, "all methods": {"on_each_member's_sign": {"agree": 4, "disagree": 0}, "on_each_pair's_order": {"agree": 5, "disagree": 1}}, "PBE0-D3(BJ) against ωB97M-V": {"on_each_member's_sign": {"agree": 4, "disagree": 0}, "on_each_pair's_order": {"agree": 5, "disagree": 0, "too_close_to_tell": 1}, "mean_difference": -0.3, "mean_absolute_difference_as_percent_of_the_mean_size": 2.7, "mean_absolute_difference_in_changes_between_members_as_percent_of_their_mean_size": 6.6}, "r²SCAN-D4 against ωB97M-V": {"on_each_member's_sign": {"agree": 4, "disagree": 0}, "on_each_pair's_order": {"agree": 5, "disagree": 0, "too_close_to_tell": 1}, "mean_difference": -0.535, "mean_absolute_difference_as_percent_of_the_mean_size": 4.8, "mean_absolute_difference_in_changes_between_members_as_percent_of_their_mean_size": 8.9}, "B2GP-PLYP-D3(BJ) against ωB97M-V": {"on_each_member's_sign": {"agree": 4, "disagree": 0}, "on_each_pair's_order": {"agree": 5, "disagree": 0, "too_close_to_tell": 1}, "mean_difference": -0.06, "mean_absolute_difference_as_percent_of_the_mean_size": 0.5, "mean_absolute_difference_in_changes_between_members_as_percent_of_their_mean_size": 3.7}, "CCSD(T) against ωB97M-V": {"on_each_member's_sign": {"agree": 3, "disagree": 0}, "on_each_pair's_order": {"agree": 2, "disagree": 0, "too_close_to_tell": 1}, "mean_difference": 0.0433, "mean_absolute_difference_as_percent_of_the_mean_size": 0.6, "mean_absolute_difference_in_changes_between_members_as_percent_of_their_mean_size": 17.6}}}, {"quantity": "the adiabatic ionisation energy, in eV", "methods_and_checks": ["Single points in PySCF, in a triple-zeta basis with diffuse functions (quadruple zeta for CCSD(T)), on ωB97X-D3(BJ) structures, with a shared spin–orbit shift and, unless the value is vertical, zero-point energy. A member may never have been made. Each ion has the lowest form that any start reached. Other isomers weren't searched for, and may lie lower. The check that follows covers only the members that are marked as within it. On 23 measured adiabatic ionisation energies of transition metals' compounds (small oxides, carbonyls, Cp compounds and three monofluorides), ωB97M-V is off by a mean of 0.22 eV (2.9%), which passes the limit of 5% that was set beforehand, as do its trends."], "members": [{"member": "ZrH2F2 (X = H)", "note": "ZrH2F2⁺ has 1 new H–H contact at a bonding distance (0.78 Å). So this value isn't comparable with an intact ion's.", "ωB97M-V": 8.62, "PBE0-D3(BJ)": 8.56, "r²SCAN-D4": 8.54, "B2GP-PLYP-D3(BJ)": 8.6, "CCSD(T)": 8.7}, {"member": "ZrF2Cl2 (X = Cl)", "ωB97M-V": 11.39, "PBE0-D3(BJ)": 11.23, "r²SCAN-D4": 11.2, "B2GP-PLYP-D3(BJ)": 11.42, "CCSD(T)": 11.52}, {"member": "ZrF2(NMe2)2 (X = NMe2, dimethylamido)", "ωB97M-V": 7.65, "PBE0-D3(BJ)": 7.44, "r²SCAN-D4": 7.3, "B2GP-PLYP-D3(BJ)": 7.63}, {"member": "ZrF2(OH)2 (X = OH, hydroxo)", "ωB97M-V": 11.27, "PBE0-D3(BJ)": 11.14, "r²SCAN-D4": 11.05, "B2GP-PLYP-D3(BJ)": 11.31, "CCSD(T)": 11.36}], "agreement": {"margin": 0.05, "all methods": {"on_each_member's_sign": {"agree": 4, "disagree": 0}, "on_each_pair's_order": {"agree": 6, "disagree": 0}}, "PBE0-D3(BJ) against ωB97M-V": {"on_each_member's_sign": {"agree": 4, "disagree": 0}, "on_each_pair's_order": {"agree": 6, "disagree": 0}, "mean_difference": -0.14, "mean_absolute_difference_as_percent_of_the_mean_size": 1.4, "mean_absolute_difference_in_changes_between_members_as_percent_of_their_mean_size": 3.5}, "r²SCAN-D4 against ωB97M-V": {"on_each_member's_sign": {"agree": 4, "disagree": 0}, "on_each_pair's_order": {"agree": 6, "disagree": 0}, "mean_difference": -0.21, "mean_absolute_difference_as_percent_of_the_mean_size": 2.2, "mean_absolute_difference_in_changes_between_members_as_percent_of_their_mean_size": 6.1}, "B2GP-PLYP-D3(BJ) against ωB97M-V": {"on_each_member's_sign": {"agree": 4, "disagree": 0}, "on_each_pair's_order": {"agree": 6, "disagree": 0}, "mean_difference": 0.0075, "mean_absolute_difference_as_percent_of_the_mean_size": 0.3, "mean_absolute_difference_in_changes_between_members_as_percent_of_their_mean_size": 1.7}, "CCSD(T) against ωB97M-V": {"on_each_member's_sign": {"agree": 3, "disagree": 0}, "on_each_pair's_order": {"agree": 3, "disagree": 0}, "mean_difference": 0.1, "mean_absolute_difference_as_percent_of_the_mean_size": 1.0, "mean_absolute_difference_in_changes_between_members_as_percent_of_their_mean_size": 1.8}}}, {"quantity": "the adiabatic electron affinity, in eV", "methods_and_checks": ["Single points in PySCF, in a triple-zeta basis with diffuse functions (quadruple zeta for CCSD(T)), on ωB97X-D3(BJ) structures, with a shared spin–orbit shift and, unless the value is vertical, zero-point energy. A member may never have been made. Each ion has the lowest form that any start reached. Other isomers weren't searched for, and may lie lower. The check that follows covers only the members that are marked as within it. On 36 measured adiabatic electron affinities of transition metals' compounds (mostly oxides and carbonyls, with only two halides), ωB97M-V is off by a mean of 0.20 eV (9.8%), which passes the limit of 12% that was set beforehand, as do its trends."], "members": [{"member": "ZrH2F2 (X = H)", "ωB97M-V": 0.81, "PBE0-D3(BJ)": 0.8, "r²SCAN-D4": 0.8, "B2GP-PLYP-D3(BJ)": 0.73, "CCSD(T)": 0.77}, {"member": "ZrF2Cl2 (X = Cl)", "ωB97M-V": 1.2, "PBE0-D3(BJ)": 1.14, "r²SCAN-D4": 1.12, "B2GP-PLYP-D3(BJ)": 1.12, "CCSD(T)": 1.14}, {"member": "ZrF2(NMe2)2 (X = NMe2, dimethylamido)", "note": "In ωB97M-V the anion lies above the neutral and a free electron, so it's at best metastable.", "ωB97M-V": -0.02, "PBE0-D3(BJ)": -0.08, "r²SCAN-D4": 0.0, "B2GP-PLYP-D3(BJ)": -0.09}, {"member": "ZrF2(OH)2 (X = OH, hydroxo)", "note": "In ωB97M-V the anion lies above the neutral and a free electron, so it's at best metastable.", "ωB97M-V": -0.13, "PBE0-D3(BJ)": -0.08, "r²SCAN-D4": -0.02, "B2GP-PLYP-D3(BJ)": -0.13, "CCSD(T)": -0.11}], "agreement": {"margin": 0.05, "all methods": {"on_each_member's_sign": {"agree": 2, "disagree": 0, "too_close_to_tell": 2}, "on_each_pair's_order": {"agree": 5, "disagree": 0, "too_close_to_tell": 1}}, "PBE0-D3(BJ) against ωB97M-V": {"on_each_member's_sign": {"agree": 3, "disagree": 0, "too_close_to_tell": 1}, "on_each_pair's_order": {"agree": 5, "disagree": 0, "too_close_to_tell": 1}, "mean_difference": -0.02, "mean_absolute_difference_as_percent_of_the_mean_size": 8.3, "mean_absolute_difference_in_changes_between_members_as_percent_of_their_mean_size": 7.9}, "r²SCAN-D4 against ωB97M-V": {"on_each_member's_sign": {"agree": 2, "disagree": 0, "too_close_to_tell": 2}, "on_each_pair's_order": {"agree": 5, "disagree": 0, "too_close_to_tell": 1}, "mean_difference": 0.01, "mean_absolute_difference_as_percent_of_the_mean_size": 10.2, "mean_absolute_difference_in_changes_between_members_as_percent_of_their_mean_size": 12.4}, "B2GP-PLYP-D3(BJ) against ωB97M-V": {"on_each_member's_sign": {"agree": 3, "disagree": 0, "too_close_to_tell": 1}, "on_each_pair's_order": {"agree": 5, "disagree": 0, "too_close_to_tell": 1}, "mean_difference": -0.0575, "mean_absolute_difference_as_percent_of_the_mean_size": 10.6, "mean_absolute_difference_in_changes_between_members_as_percent_of_their_mean_size": 5.2}, "CCSD(T) against ωB97M-V": {"on_each_member's_sign": {"agree": 3, "disagree": 0}, "on_each_pair's_order": {"agree": 3, "disagree": 0}, "mean_difference": -0.0267, "mean_absolute_difference_as_percent_of_the_mean_size": 5.6, "mean_absolute_difference_in_changes_between_members_as_percent_of_their_mean_size": 6.0}}}, {"quantity": "the peak of the total cross section for ionisation by electrons, in Å²", "methods_and_checks": ["The binary-encounter-Bethe (BEB) model, on PySCF's Hartree–Fock orbitals with its threshold moved to DFT's ionisation energy, or on G₀W₀'s levels from ωB97X-D3(BJ). Both have core potentials beyond Ne. On 1 measured peak cross section of a transition metal's compound, BEB on Hartree–Fock's levels is off by 0.30 Å² (2.0%), but that is too few to judge."], "members": [{"member": "ZrH2F2 (X = H)", "BEB on Hartree–Fock's levels": 6.43, "BEB on G₀W₀'s levels": 7.44}, {"member": "ZrF2Cl2 (X = Cl)", "BEB on Hartree–Fock's levels": 10.7, "BEB on G₀W₀'s levels": 12.4}, {"member": "ZrF2(NMe2)2 (X = NMe2, dimethylamido)", "BEB on Hartree–Fock's levels": 20.1, "BEB on G₀W₀'s levels": 23.3}, {"member": "ZrF2(OH)2 (X = OH, hydroxo)", "BEB on Hartree–Fock's levels": 8.72, "BEB on G₀W₀'s levels": 10.4}], "agreement": {"BEB on G₀W₀'s levels against BEB on Hartree–Fock's levels": {"on_each_member's_sign": {"agree": 4, "disagree": 0}, "on_each_pair's_order": {"agree": 6, "disagree": 0}, "mean_difference": 1.9, "mean_absolute_difference_as_percent_of_the_mean_size": 16.5, "mean_absolute_difference_in_changes_between_members_as_percent_of_their_mean_size": 15.3}}}, {"quantity": "the mean static electronic polarisability, in Å³", "methods_and_checks": ["ωB97M-V without its VV10 term, in PySCF, with all electrons in x2c-TZVPPall and diffuse functions. The polarisability is the electronic part alone, from the dipole in small static fields. The check that follows covers only the members that are marked as within it. On 16 measured polarisabilities (of hydrides, halides, three metallocenes and OsO4), ωB97M-V is off by a mean of 0.31 Å³ (3.6%), which passes the limit of 6% that was set beforehand, as do its trends."], "members": [{"member": "ZrH2F2 (X = H)", "ωB97M-V": 6.48}, {"member": "ZrF2Cl2 (X = Cl)", "ωB97M-V": 9.7}, {"member": "ZrF2(NMe2)2 (X = NMe2, dimethylamido)", "ωB97M-V": 16.3}, {"member": "ZrF2(OH)2 (X = OH, hydroxo)", "ωB97M-V": 6.75}]}]}